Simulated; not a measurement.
{"material": "W(110) on Mo-ended Mo₃Si(001) (A15 structure)", "family": "metal films on silicides and a germanide", "design": {"metal": "W(110)", "substrate": "Mo3Si(001):Mo"}, "interface": "W(110) on Mo-ended Mo₃Si(001) (A15 structure)", "metal_structure": "bcc", "model": "A clean film on a clean face, at 0 K. It is strained to a common cell with at least six of its atoms to a layer, and never to a smaller one or a multiple of that, even where the two lattices match, so it usually meets the face at many different sites. The work of adhesion is the work to part them, or twice the metal's surface energy if that is less. The contact angle follows from it by the Young–Dupré equation.", "method": "r²SCAN+rVV10 with PAW at 450 eV, in the DFT code. The learned potential PET-MAD searched for the face's reconstruction and the film's placing, and DFT relaxed the lowest that it found, with the ceramic's lower half held and the film's outer layers rigid. There is no dipole correction. Each material's crystal and surface energy, and an insulator's band edges, were calculated once beforehand, and aren't among this design's timed runs.", "check_against_measurements": {"summary": "No measurement of wetting was found for these crystals, so the values are unchecked. On insulating oxides and halides, the same method's changes were 0.73 J/m² off, against 0.84 for predicting none.", "properties": {}}, "warnings": ["This face's ending names its highest atoms, or an ionic crystal's highest cation, which needn't make up its whole outer plane."], "work_of_adhesion_J_per_m2": 4.45, "work_to_part_J_per_m2": 4.45, "work_to_part_before_sides_relax_J_per_m2": 5.03, "work_to_part_by_PET_MAD_J_per_m2": 3.95, "given_back_as_sides_relax_J_per_m2": {"film": 0.37, "ceramic": 0.21}, "contact_angle_degrees": 82, "metal_surface_energy_J_per_m2": 3.91, "ceramic_surface_energy_mean_of_both_faces_J_per_m2": 3.13, "first_layer_above_highest_ceramic_atom_angstrom": 1.88, "first_layer_to_nearest_ceramic_atom": {"W–Mo": {"least_angstrom": 2.45, "mean_angstrom": 2.66, "film_atoms": 14, "film_atoms_near_the_least": 10, "near_means_within_angstrom": 0.35}, "W–Si": {"least_angstrom": 2.82, "mean_angstrom": 3.32, "film_atoms": 14, "film_atoms_near_the_least": 6, "near_means_within_angstrom": 0.35}}, "in_the_top_angstrom_of_a_cell_of_the_bare_face": "1 Mo and 1 Si", "area_angstrom2": 95.0, "film_principal_strains": [0.024, -0.0619], "angle_as_laid_between_film_shortest_in_plane_bond_and_face_shortest_repeat_degrees": 0.0, "k_mesh": [4, 2, 1], "crystals": ["Mo₃Si is indexed in Pm-3n, with a = 4.874 Å, as DFT relaxed it. It started from the Crystallography Open Database's entry 1539541, which PET-MAD relaxed first."], "structure_relaxed_by_PET_MAD": {"cell_angstrom": [[4.874, 4.874, 0.0], [-9.748, 9.748, 0.0], [0.0, 0.0, 28.006]], "elements": ["Mo", "Mo", "Mo", "Mo", "Mo", "Mo", "Mo", "Mo", "Si", "Si", "Si", "Si", "Mo", "Mo", "Mo", "Mo", "Mo", "Mo", "Mo", "Mo", "Mo", "Mo", "Mo", "Mo", "Si", "Si", "Si", "Si", "Mo", "Mo", "Mo", "Mo", "Mo", "Mo", "Mo", "Mo", "Mo", "Mo", "Mo", "Mo", "Si", "Si", "Si", "Si", "Mo", "Mo", "Mo", "Mo", "Mo", "Mo", "Mo", "Mo", "Mo", "Mo", "Mo", "Mo", "Si", "Si", "Si", "Si", "Mo", "Mo", "Mo", "Mo", "W", "W", "W", "W", "W", "W", "W", "W", "W", "W", "W", "W", "W", "W", "W", "W", "W", "W", "W", "W", "W", "W", "W", "W", "W", "W", "W", "W", "W", "W", "W", "W", "W", "W", "W", "W", "W", "W", "W", "W", "W", "W", "W", "W", "W", "W", "W", "W", "W", "W", "W", "W", "W", "W", "W", "W"], "positions_angstrom": [[-3.638, 4.873, 5.65], [-3.638, 9.747, 5.65], [-8.512, 9.747, 5.65], [1.236, 4.873, 5.65], [-1.237, 4.875, 5.65], [-1.237, 9.749, 5.65], [-6.111, 9.749, 5.65], [3.637, 4.875, 5.65], [-2.438, 7.311, 5.5], [-2.438, 12.185, 5.5], [2.436, 2.437, 5.5], [2.436, 7.311, 5.5], [-4.874, 7.311, 6.526], [-4.874, 12.185, 6.526], [-0.0, 2.437, 6.526], [-0.0, 7.311, 6.526], [-2.437, 8.522, 7.917], [-7.311, 8.522, 7.917], [2.437, 3.648, 7.917], [-2.437, 3.648, 7.917], [-2.438, 6.1, 7.917], [-2.438, 10.974, 7.917], [-7.312, 10.974, 7.917], [2.437, 6.1, 7.917], [-0.0, 9.748, 7.918], [-4.874, 9.748, 7.918], [4.874, 4.874, 7.918], [-0.0, 4.874, 7.918], [-4.874, 7.311, 9.074], [-4.874, 12.185, 9.074], [-0.0, 2.437, 9.074], [-0.0, 7.311, 9.074], [-3.657, 4.872, 10.395], [-3.652, 9.747, 10.381], [-8.528, 9.747, 10.342], [1.216, 4.873, 10.353], [-1.226, 4.874, 10.385], [-1.22, 9.748, 10.394], [-6.095, 9.747, 10.352], [3.65, 4.874, 10.343], [-2.437, 7.314, 10.43], [-7.306, 7.317, 10.392], [2.437, 2.439, 10.361], [-2.443, 2.436, 10.395], [-4.875, 7.312, 11.496], [-4.879, 12.192, 11.469], [0.004, 2.43, 11.471], [0.0, 7.307, 11.496], [-2.416, 8.562, 12.964], [-7.322, 8.571, 12.866], [2.44, 3.662, 12.808], [-2.432, 3.652, 12.881], [-2.463, 6.06, 12.963], [-2.446, 10.97, 12.874], [-7.316, 10.954, 12.808], [2.445, 6.046, 12.872], [-4.877, 4.88, 12.975], [-4.885, 9.801, 12.875], [-0.003, 0.001, 12.824], [0.009, 4.83, 12.885], [-4.921, 7.42, 13.839], [-4.884, 12.235, 13.819], [0.004, 2.384, 13.825], [0.039, 7.214, 13.836], [6.09, 10.956, 15.785], [3.679, 9.891, 15.483], [1.239, 8.943, 15.606], [3.604, 12.762, 15.805], [1.273, 11.641, 15.807], [-1.242, 10.588, 15.614], [1.195, 14.512, 15.48], [-1.217, 13.452, 15.782], [-3.558, 12.354, 15.856], [-1.282, 16.195, 15.793], [-3.655, 15.129, 15.549], [-6.088, 14.161, 15.529], [-3.589, 17.968, 15.785], [3.559, 7.18, 15.862], [2.434, 5.233, 17.995], [4.854, 9.074, 18.002], [2.416, 8.037, 18.01], [4.863, 11.852, 18.004], [2.441, 10.792, 17.972], [-0.002, 9.766, 17.984], [2.429, 13.613, 17.972], [0.006, 12.555, 18.003], [-2.421, 11.495, 18.008], [0.017, 15.334, 18.003], [-2.438, 14.298, 17.995], [-4.884, 13.264, 17.984], [-2.44, 17.077, 18.015], [-4.869, 16.017, 17.986], [6.088, 10.983, 20.271], [3.651, 9.939, 20.271], [1.214, 8.894, 20.271], [3.651, 12.724, 20.271], [1.214, 11.679, 20.271], [-1.223, 10.635, 20.271], [1.214, 14.465, 20.271], [-1.223, 13.42, 20.271], [-3.66, 12.376, 20.271], [-1.223, 16.205, 20.271], [-3.66, 15.161, 20.271], [-6.097, 14.116, 20.271], [-3.66, 17.946, 20.271], [3.651, 7.154, 20.271], [2.433, 5.239, 22.506], [4.87, 9.068, 22.506], [2.433, 8.024, 22.506], [4.87, 11.854, 22.506], [2.433, 10.809, 22.506], [-0.004, 9.765, 22.506], [2.433, 13.594, 22.506], [-0.004, 12.55, 22.506], [-2.441, 11.505, 22.506], [-0.004, 15.335, 22.506], [-2.441, 14.29, 22.506], [-4.878, 13.246, 22.506], [-2.441, 17.076, 22.506], [-4.878, 16.031, 22.506]]}, "structure_relaxed_by_DFT": {"cell_angstrom": [[4.874, 4.874, 0.0], [-9.748, 9.748, 0.0], [0.0, 0.0, 28.006]], "elements": ["Mo", "Mo", "Mo", "Mo", "Mo", "Mo", "Mo", "Mo", "Si", "Si", "Si", "Si", "Mo", "Mo", "Mo", "Mo", "Mo", "Mo", "Mo", "Mo", "Mo", "Mo", "Mo", "Mo", "Si", "Si", "Si", "Si", "Mo", "Mo", "Mo", "Mo", "Mo", "Mo", "Mo", "Mo", "Mo", "Mo", "Mo", "Mo", "Si", "Si", "Si", "Si", "Mo", "Mo", "Mo", "Mo", "Mo", "Mo", "Mo", "Mo", "Mo", "Mo", "Mo", "Mo", "Si", "Si", "Si", "Si", "Mo", "Mo", "Mo", "Mo", "W", "W", "W", "W", "W", "W", "W", "W", "W", "W", "W", "W", "W", "W", "W", "W", "W", "W", "W", "W", "W", "W", "W", "W", "W", "W", "W", "W", "W", "W", "W", "W", "W", "W", "W", "W", "W", "W", "W", "W", "W", "W", "W", "W", "W", "W", "W", "W", "W", "W", "W", "W", "W", "W", "W", "W"], "positions_angstrom": [[-3.638, 4.873, 5.65], [-3.638, 9.747, 5.65], [-8.512, 9.747, 5.65], [1.236, 4.873, 5.65], [-1.237, 4.875, 5.65], [-1.237, 9.749, 5.65], [-6.111, 9.749, 5.65], [3.637, 4.875, 5.65], [-2.438, 7.311, 5.5], [-2.438, 12.185, 5.5], [2.436, 2.437, 5.5], [2.436, 7.311, 5.5], [-4.874, 7.311, 6.526], [-4.874, 12.185, 6.526], [-0.0, 2.437, 6.526], [-0.0, 7.311, 6.526], [-2.437, 8.522, 7.917], [-7.311, 8.522, 7.917], [2.437, 3.648, 7.917], [-2.437, 3.648, 7.917], [-2.438, 6.1, 7.917], [-2.438, 10.974, 7.917], [-7.312, 10.974, 7.917], [2.437, 6.1, 7.917], [-0.0, 9.748, 7.918], [-4.874, 9.748, 7.918], [4.874, 4.874, 7.918], [-0.0, 4.874, 7.918], [-4.874, 7.311, 9.074], [-4.874, 12.185, 9.074], [0.0, 2.437, 9.074], [0.0, 7.311, 9.074], [-3.656, 4.874, 10.406], [-3.65, 9.748, 10.412], [-8.527, 9.743, 10.354], [1.216, 4.872, 10.364], [-1.224, 4.877, 10.412], [-1.217, 9.751, 10.404], [-6.09, 9.754, 10.363], [3.652, 4.882, 10.355], [-2.437, 7.313, 10.414], [-7.306, 7.316, 10.379], [2.437, 2.439, 10.366], [-2.443, 2.436, 10.38], [-4.87, 7.319, 11.467], [-4.873, 12.194, 11.454], [-0.002, 2.432, 11.453], [-0.005, 7.309, 11.468], [-2.435, 8.541, 12.948], [-7.315, 8.555, 12.842], [2.45, 3.652, 12.824], [-2.43, 3.636, 12.871], [-2.441, 6.092, 12.95], [-2.443, 10.995, 12.867], [-7.322, 10.978, 12.819], [2.442, 6.078, 12.842], [-4.875, 4.879, 12.98], [-4.898, 9.805, 12.918], [0.0, 0.005, 12.838], [0.025, 4.829, 12.919], [-4.937, 7.401, 13.802], [-4.872, 12.247, 13.796], [0.003, 2.39, 13.794], [0.06, 7.235, 13.803], [6.088, 10.937, 15.763], [3.686, 9.882, 15.458], [1.232, 8.943, 15.62], [3.594, 12.77, 15.787], [1.279, 11.628, 15.788], [-1.237, 10.581, 15.625], [1.184, 14.512, 15.457], [-1.218, 13.459, 15.76], [-3.546, 12.359, 15.855], [-1.293, 16.182, 15.767], [-3.66, 15.1, 15.519], [-6.098, 14.162, 15.523], [-3.593, 17.96, 15.77], [3.539, 7.163, 15.852], [2.438, 5.22, 17.967], [4.849, 9.068, 17.957], [2.419, 8.037, 17.98], [4.866, 11.844, 17.956], [2.442, 10.793, 17.95], [-0.002, 9.762, 17.952], [2.426, 13.605, 17.949], [0.003, 12.554, 17.956], [-2.424, 11.486, 17.982], [0.019, 15.329, 17.957], [-2.443, 14.303, 17.967], [-4.886, 13.259, 17.942], [-2.44, 17.073, 17.975], [-4.868, 16.012, 17.941], [6.09, 10.981, 20.232], [3.653, 9.936, 20.232], [1.216, 8.892, 20.232], [3.653, 12.722, 20.232], [1.216, 11.677, 20.232], [-1.221, 10.633, 20.232], [1.216, 14.462, 20.232], [-1.221, 13.418, 20.232], [-3.658, 12.373, 20.232], [-1.221, 16.203, 20.232], [-3.658, 15.158, 20.232], [-6.095, 14.114, 20.232], [-3.658, 17.944, 20.232], [3.653, 7.151, 20.232], [2.435, 5.236, 22.467], [4.872, 9.066, 22.467], [2.435, 8.021, 22.467], [4.872, 11.851, 22.467], [2.435, 10.807, 22.467], [-0.002, 9.762, 22.467], [2.435, 13.592, 22.467], [-0.002, 12.547, 22.467], [-2.44, 11.503, 22.467], [-0.002, 15.332, 22.467], [-2.44, 14.288, 22.467], [-4.877, 13.244, 22.467], [-2.44, 17.073, 22.467], [-4.877, 16.029, 22.467]]}, "run_times": ["search of a film's placings with PET-MAD (120 atoms): 46 s on 16 vCPUs (AMD EPYC).", "r²SCAN+rVV10 relaxation of a slab, 5 runs (56 to 120 atoms): 43 to 313 s each on 16 vCPUs (AMD EPYC, Intel Xeon)."]}